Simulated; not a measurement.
{"step": "AlH(CH3)2Br* → AlH(CH3)2* + Br*", "face": "γ-TiAl(110)", "about": "Part of a network of reactions for the thermal atomic layer deposition of TiAl on itself. The slab was cut from the crystal at rev-vdW-DF2's lattice (a = 2.808, c = 4.064 Å), and is 8.4 Å thick, with its lowest 57% of atoms held and Al outermost. Its indices are those of the usual four-atom cell, whose a is √2 times that one. In rev-vdW-DF2 it had the lowest surface energy, by only 1 to 3%, of 8 endings of 5 low-index faces that aren't polar, each in its smallest cell, at chemical potentials midway between those of the film's equilibria with its two neighbouring solids. In rev-vdW-DF2's tests of this slab with Cl, CO and an adatom, a finer k-mesh than the energies' moved an energy of adsorption by up to 0.02 eV (1.3%), a wider cell (where the site was the same) by 0.02 eV (1.4%), and more held layers by 0.09 eV (6.0%), where the percentages are of those energies' mean size. The film is taken to be this form of the crystal, though it may grow in another, or be amorphous. The clean slab has no moment in rev-vdW-DF2, but r²SCAN+rVV10 has a magnetic state that is 5 meV an atom lower, which isn't used.", "method": "Plane-wave PAW DFT in our DFT code. rev-vdW-DF2 made the structures and vibrations, from starts that learned potentials proposed, and r²SCAN+rVV10, optB88-vdW and RPBE are single points on those structures. optB88-vdW is close kin to rev-vdW-DF2, so their agreement shows little, and RPBE has no dispersion, so it binds large fragments too weakly. A star marks what is adsorbed. Each fragment is alone in its cell on a clean face, where a film that grows is crowded and rough. Energies are electronic, with no zero-point energy unless they say so. The slab is Al48Ti36, with its lowest 48 atoms held, in a cell of 1.37 nm² by 25 Å, with a dipole correction. Its k-mesh is 2×2 shifted for structures and 3×3 for energies, which are extrapolated from a Gaussian smearing of 0.2 eV. Each energy had a search for lower electronic states. rev-vdW-DF2's also tested for a magnet, and the other methods have spin only where it found one. Wavenumbers are with the slab held still, so by the reduced mass the stretch of a bond to one of its atoms is too low, by up to about half where that atom is much the lighter. Reactants and products are each at their lowest found, and apart, from runs that aren't among those timed here. For a metal complex that any cycle doses, a whole silane, H2, O2, O3 and N2O, that is only among the forms in which it lands from the gas. Atoms count as bonded within 1.22 times the sum of their covalent radii plus 0.1 Å, and hollows of different stacking aren't told apart.", "search": "The learned potential PET-MAD began 18 scans and 40 guesses with the bonds half made, and refined the lowest, which it also tried at 24 other places. Another learned potential climbed from 32 copies of the lowest tops. A second search began from a low pose of AlH(CH3)2Br* that DFT had relaxed, and DFT also tried pulling that apart. DFT tried 2 of the lowest paths, and a lower one may exist. Moves between sites and conformers are taken to be faster than the step. One calculator jumped between all these structures, which is the likely cause of any warning on its trajectory's energy.", "known_errors": ["Against 15 barriers of small molecules on Ru, Rh, Ir and NiAl, derived from measurements (three are those of functionals that match molecular beams, one of them RPBE), the mean absolute error was 0.41 eV (46% of the mean size) in rev-vdW-DF2, 0.50 (55%) in r²SCAN+rVV10, 0.35 (39%) in optB88-vdW and 0.16 (18%) in RPBE. On average rev-vdW-DF2 put the 7 from the gas 0.56 eV (77%) too low, the 5 splittings on the surface 0.29 eV (31%) too low and the 3 recombinations 0.28 eV (22%) too high. In rev-vdW-DF2, 29 differences between them of over 0.2 eV (0.87 on average) were 58% off, and 86% had the right sign. So rev-vdW-DF2 missed our pass mark (0.2 eV and 25%, with differences under 50% off and 85% right in sign). RPBE met it. Trends between faces are barely tested. No measured case had a halogen, a precursor or a large ligand, or was on Mo or a silicide.", "In all 26 whole reactions that were checked against tabulated enthalpies (of metal halides, carbonyls and RuO₄), all four methods put the way from the gaseous precursor to the film too far uphill, by a mean 1.6 to 1.9 eV a molecule (47% to 57% of the mean size). Their spread doesn't show this error, and how it's shared among the steps is unknown.", "A random 162 steps were searched again on PET-MAD alone, about three times as hard and from another seed. In rev-vdW-DF2 its top was over 0.1 eV lower (about 14% of a typical barrier) in 24, and that much higher in 11. Only 10 of the lower ones were converged saddles that lead to the products, and those were at most 0.5 eV lower.", "As a test of the program alone, VASP made r²SCAN+rVV10 single points on the same structures for 1099 steps of smaller fragments without spin. Its barriers differed from our DFT code's by a mean 0.004 eV (0.6% of their mean size), and by at most 0.03."], "outcome": "The top is a saddle that was converged on DFT's forces, with a negative curvature along its mode. DFT relaxations from its two sides gave the structures before and after it. Those could stop at 0.05 eV/Å, so either may be a shelf and no true minimum. The Al–Br distance is already 3.28 Å in the minimum before this saddle, which is past what counts as a bond. ", "reaction_energy_eV": {"rev-vdW-DF2": 0.05, "r²SCAN+rVV10": 0.15, "optB88-vdW": 0.04, "RPBE": -0.05, "range": "0.20 eV, of values near zero (0.11 eV without RPBE)", "signs": "differ, but only by RPBE's"}, "in_rev-vdW-DF2": {"apart": {"AlH(CH3)2Br*": "Al to 4 Al and 1 Ti; C to 1 Al (×2); H to 2 Ti", "AlH(CH3)2*": "Al to 2 Al and 2 Ti; C to 1 Al; H to 1 Al and 1 Ti", "Br*": "Br to 2 Al"}, "along_the_path": {"before": {"eV_against_the_top_on_the_structures_mesh": 0.0, "parting_Al1–Br2_Å": 3.28, "bonded": "Al to 2 Al; Br to 2 Al; H to 1 Al"}, "top": {"eV_against_the_top_on_the_structures_mesh": 0.0, "parting_Al1–Br2_Å": 3.27, "bonded": "Al to 2 Al and 1 Ti; Br to 2 Al; H to 1 Al"}, "after": {"eV_against_the_top_on_the_structures_mesh": -0.37, "parting_Al1–Br2_Å": 3.89, "bonded": "Al to 2 Al and 1 Ti; Br to 2 Al; C to 1 Al; H to 1 Al"}}, "at_the_top": {"bonds_to_the_slab_Å": {"Al1–Al(s)": [2.71, 3.05], "Al1–Ti(s)": [3.28], "Br2–Al(s)": [2.48, 2.9], "H11–Al(s)": [1.7]}, "own_bonds_Å": {"Al1–C3": 1.99, "Al1–C7": 1.99, "Al1–H11": 1.79}, "bader_charge_e": -1.27, "bader_charges_e": {"Al1": 1.86, "Br2": -0.77, "C3": -0.7, "C7": -0.69}, "work_function_eV": {"clean": 4.29, "with_it": 4.65}, "d_band_centre_of_the_bonded_atoms_when_clean_eV": 1.13, "largest_move_of_a_slab_atom_Å": 0.22, "wavenumbers_cm-1": "8i 42 65 89 111 117 120 133 143 163 174 204 527 572 584 633 658 676 687 1095 1158 1165 1386 1393 1396 1402 1476 2898 2912 2960 2987 3008 3020", "structure_Å": "Al1 0.00 0.00 1.92; Br2 -3.01 1.24 2.25; C3 0.43 1.70 2.87; H4 -0.14 2.58 2.53; H5 1.50 1.95 2.81; H6 0.20 1.55 3.94; C7 -0.75 -1.54 2.94; H8 -0.37 -2.50 2.55; H9 -0.39 -1.44 3.99; H10 -1.84 -1.59 2.98; H11 1.67 -0.62 1.80; Ti(s) -0.28 0.83 -1.23; Al(s) 1.95 -0.56 0.13; Al(s) -2.35 -0.55 0.07; Al(s) -2.32 2.30 0.11"}}, "doubts": ["Some of these results are doubtful; see the notes after them."], "notes_on_the_results": {"doubts": ["AlH(CH3)2Br* is 0.21 eV higher in rev-vdW-DF2 in the lowest pose found with no bond past the usual limit."]}, "run_times": ["a search for a fragment's poses with the learned potential PET-MAD (95 atoms): 565 s on 16 vCPUs (AMD EPYC).", "a search for a step's saddles with the learned potential PET-MAD, 2 runs (95 atoms): 2,103 to 4,084 s each on 16 vCPUs (AMD EPYC, Intel Xeon).", "rev-vdW-DF2 search for a saddle and its ends in our DFT code, with the learned potential PET-MAD choosing the steps, 5 runs (95 atoms): 783 to 2,700 s each on 16 vCPUs (AMD EPYC, Intel Xeon).", "rev-vdW-DF2 relaxation of a slab in our DFT code (84 atoms): 24 s on 16 vCPUs (AMD EPYC).", "rev-vdW-DF2 single point on a slab in our DFT code, with a search for lower electronic states, 3 runs (84 to 95 atoms): 22 to 260 s each on 16 vCPUs (AMD EPYC).", "r²SCAN+rVV10 single point on a slab in our DFT code, with a search for lower electronic states, 2 runs (84 to 95 atoms): 85 to 240 s each on 16 vCPUs (AMD EPYC, Intel Xeon).", "optB88-vdW single point on a slab in our DFT code, with a search for lower electronic states, 2 runs (84 to 95 atoms): 35 to 258 s each on 16 vCPUs (AMD EPYC, Intel Xeon).", "RPBE single point on a slab in our DFT code, with a search for lower electronic states, 2 runs (84 to 95 atoms): 26 to 38 s each on 16 vCPUs (AMD EPYC).", "searches for saddles and their ends with a learned potential, and not DFT (95 atoms): 24 s on one shared H100.", "rev-vdW-DF2 relaxation of a held top in our DFT code, with the learned potential PET-MAD choosing the steps (95 atoms): 463 s on 16 vCPUs (Intel Xeon).", "rev-vdW-DF2 force constants of an adsorbate by finite differences in our DFT code, 2 runs (95 atoms): 428 to 591 s each on 16 vCPUs (AMD EPYC)."]}